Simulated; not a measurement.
{"formula": "Ba2SiTe4", "space_group": "P2_1/m", "property": "effective masses", "method": {"name": "r²SCAN+rVV10 without spin–orbit coupling or phonons, as the bare bands' conductivity masses, averaged over each edge's carriers at 300 K", "program": "The DFT code and BoltzTraP2 26.3.1", "known_error": "In our tests against HSE06 with spin–orbit coupling, r²SCAN's mean masses were 8% off for the electrons of 12 semiconductors and 13% off for the holes of nine, which were mostly too light."}, "notes": ["A carrier's mass is the harmonic mean over directions.", "The distance to the next band is the least at one k-point, among the states within 0.1 eV of the edge.", "Spin–orbit coupling on its heavy atoms can change the masses markedly.", "Coordinates of k are in the reciprocal axes of the conventional cell.", "The remaining notes are on the crystal's structure and ground state.", "The gap in r²SCAN+rVV10 is typically 20 to 30% too narrow, by our tests.", "With spin–orbit coupling a gap in r²SCAN+rVV10 is usually too narrow, so it needn't be nearer the real one than the gap without."], "caution": "The crystal's structure or ground state is in some doubt; see the notes after the results.", "values": {"electron_mass_mₑ": 0.74, "electron_masses_by_direction_mₑ": {"along b": 0.46, "along c": 0.6, "normal to the bc plane": 5.1}, "electron_density_of_states_mass_mₑ": 1.2, "effective_density_of_conduction_states_at_300_K_per_cm3": 3.2e+19, "conduction_bottom_at": "zone-boundary point k = (0.5, 0, 0)", "distance_to_the_next_conduction_band_eV": 0.28, "hole_mass_mₑ": 0.5, "hole_masses_by_direction_mₑ": {"along b": 0.19, "at 5° from the normal to the bc plane": 2.1, "at 5° from c": 4.7}, "hole_density_of_states_mass_mₑ": 1.1, "effective_density_of_valence_states_at_300_K_per_cm3": 2.7e+19, "valence_top_at": "Γ", "distance_to_the_next_valence_band_eV": 0.15}, "structure": {"cell": {"a": 7.491, "b": 7.601, "c": 9.634, "beta": 108.84}, "sites": [["Ba", "2e", 0.2176, 0.25, 0.0497], ["Ba", "2e", 0.2785, 0.25, 0.575], ["Si", "2e", 0.7911, 0.25, 0.2077], ["Te", "2e", 0.5924, 0.25, 0.3738], ["Te", "2e", 0.6257, 0.25, 0.9354], ["Te", "4f", 0.0093, 0.5076, 0.2702]], "relaxed_in": "r²SCAN+rVV10", "starting_structure": "a calculated one from the Materials Project"}, "ground_state": {"method": "r²SCAN+rVV10", "program": "dft", "energy_above_hull_meV_per_atom": 3, "magnetic_order": "none"}, "notes_on_the_results": {"notes": ["The remaining notes are on the crystal's structure and ground state.", "Learned potentials relaxed some other structures of this formula and put them higher, and DFT didn't calculate them, so one may still be lower."]}, "run_times": {"this_property": ["r²SCAN+rVV10 single point with band energies, 6 runs (14 atoms, 3×3×3 k-mesh): from 21 s (bands at 185 k-points) to 33 s (bands at 320 k-points) on 16 vCPUs, summing to 2.8 min.", "BoltzTraP2, band interpolation and Boltzmann transport (14 atoms, 6 bands, 696 irreducible k-points): 13 s on 4 vCPUs (Intel Xeon).", "Together these used 45 vCPU-minutes."]}}